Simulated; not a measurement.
{"formula": "Ba4ScU3O12", "space_group": "C2/m", "property": "Bader charges", "method": {"name": "r²SCAN+U (U = 1 eV on uranium), with Bader's analysis of the density", "program": "our DFT code", "known_error": "In our tests on over 100 crystals, our DFT code's and VASP's mean charges of an element differed by 0.01 e in the median, and by about 0.3 e at most, in perchlorates, where our DFT code's match a calculation with all the electrons."}, "notes": ["Sites are numbered by element in the order of the structure's list, and are given only where an element's atoms differ by 0.05 e or more.", "A Bader charge is not an oxidation state: in a salt it's usually smaller, and in an alloy it also counts how the atoms share the space.", "Our own script averages the atoms' charges, and gives any maximum of the density on a bond between two like atoms of a non-metal or metalloid to those atoms.", "The values leave out spin–orbit coupling.", "The remaining notes are on the crystal's structure and ground state.", "The ground state's moments on uranium are the spins alone, without the orbital moments that spin–orbit coupling brings. The real moments on uranium, and their order, may be quite different, or they may vanish.", "In our tests on UO₂, CeO₂ and CeF₃, the gap in r²SCAN+U was about 1 to 3 eV too narrow (against the measured gaps in Chen and Kaltsoyannis, J. Phys. Chem. C 126, 11426, 2022; Lukens et al., Chemical Science, 2023; and Itoh et al., Journal of Luminescence, 2009).", "With spin–orbit coupling a gap in r²SCAN+U is usually too narrow, so it needn't be nearer the real one than the gap without.", "r²SCAN+U can choose the wrong magnetic order, or give one to a crystal that really has none.", "With a U, an order of the f orbitals can distort a crystal far more than it really does."], "caution": "The crystal's structure or ground state is in some doubt; see the notes after the results.", "values": {"mean_charges_e": {"Ba": 1.57, "Sc": 2.12, "U": 2.59, "O": -1.35}, "charges_of_unlike_sites_e": {"U1": 2.51, "U2": 2.52, "U3": 2.51, "U4": 2.75, "O1": -1.36, "O2": -1.39, "O3": -1.38, "O4": -1.34, "O5": -1.35, "O6": -1.32, "O7": -1.31}, "mean_basin_volumes_Å3": {"Ba": 23.8, "Sc": 8.9, "U": 15.9, "O": 14.8}}, "structure": {"cell": {"a": 12.382, "b": 12.275, "c": 8.654, "beta": 90.15}, "sites": [["Ba", "4i", 0.2479, 0, 0.2459], ["Ba", "4i", 0.2518, 0, 0.7495], ["Ba", "8j", 0.004, 0.25, 0.2484], ["Sc", "2a", 0, 0, 0], ["Sc", "2d", 0, 0.5, 0.5], ["U", "2b", 0, 0.5, 0], ["U", "2c", 0, 0, 0.5], ["U", "4e", 0.25, 0.25, 0], ["U", "4f", 0.25, 0.25, 0.5], ["O", "4i", 0.0315, 0, 0.7493], ["O", "4i", 0.4673, 0, 0.2572], ["O", "8j", 0.123, 0.1234, 0.034], ["O", "8j", 0.1258, 0.374, 0.4664], ["O", "8j", 0.1275, 0.3753, 0.0416], ["O", "8j", 0.1294, 0.1271, 0.4546], ["O", "8j", 0.2116, 0.2461, 0.74]], "relaxed_in": "r²SCAN+U (U = 1 eV on uranium)", "starting_structure": "a calculated one from the Alexandria database"}, "ground_state": {"method": "r²SCAN+U", "program": "our DFT code", "energy_above_hull_meV_per_atom": 26, "magnetic_order": "ferromagnetic"}, "notes_on_the_results": {"notes": ["The remaining notes are on the crystal's structure and ground state.", "The crystal's relaxation began in space group Im-3m with 20 atoms in the primitive cell, and didn't keep that symmetry.", "The ground state's band edges weren't searched for again with spin–orbit coupling, so its gap with that may be too wide."]}, "run_times": {"this_property": ["Our DFT code, r²SCAN+U single point (80 atoms, 3×3×3 k-mesh, spin-polarised): 24 min on 16 vCPUs (Intel Xeon).", "Our DFT code, r²SCAN+U single point with Bader charges (40 atoms, 54 k-points, spin-polarised): 6.4 min on 16 vCPUs (AMD EPYC).", "Together these used 8.0 vCPU-hours."]}}